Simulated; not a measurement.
{"formula": "SrBi2Ta2O9", "space_group": "Cmc2_1", "property": "piezoelectric response", "method": {"name": "r²SCAN, from the Berry phases and stresses of strained cells, the Born charges and the vibrations at Γ, at 0 K", "program": "dft", "known_error": "In our tests of r²SCAN on three crystals like wurtzite, d₃₃ was 2 to 20% from the measured one, and a soft crystal's coefficients, or those whose electrons' and atoms' parts largely cancel, can be much further off."}, "notes": ["The coefficients are the independent ones of one domain, in Voigt's notation, with x along a and y in the plane of a and b. e is for a held strain, and d for a free crystal.", "The values leave out spin–orbit coupling."], "values": {"largest_longitudinal_e_C_per_m2": 5.22, "largest_longitudinal_d_pC_per_N": 24.7, "largest_shear_d_pC_per_N": 48.1, "size_of_hydrostatic_d_pC_per_N": 27.1, "largest_longitudinal_g_mV_m_per_N": 32.3, "largest_thickness_coupling_k2_percent": 16.1, "largest_shear_thickness_coupling_k2_percent": 25.7, "largest_clamped_film_e31f_C_per_m2": 2.22, "largest_harvesting_figure_GPa": 6.6, "e_C_per_m2": {"e15": -0.06, "e24": 4.18, "e31": 1.32, "e32": 2.28, "e33": 4.11}, "d_pC_per_N": {"d15": -1.0, "d24": 48.1, "d31": 5.3, "d32": 4.1, "d33": 17.7}, "elastic_constants_GPa": {"C11": 125, "C12": 48.4, "C13": 26.1, "C22": 238, "C23": 58.6, "C33": 210, "C44": 86.8, "C55": 61.5, "C66": 63.2}}, "structure": {"cell": {"a": 25.135, "b": 5.552, "c": 5.558}, "sites": [["Sr", "4a", 0, 0.2479, 0], ["Bi", "8b", 0.1999, 0.2819, 0.0868], ["Ta", "8b", 0.0833, 0.2521, 0.497], ["O", "4a", 0, 0.2068, 0.4828], ["O", "8b", 0.0675, 0.491, 0.7453], ["O", "8b", 0.0836, 0.0133, 0.2252], ["O", "8b", 0.1567, 0.3169, 0.4772], ["O", "8b", 0.2502, 0.0203, 0.2955]], "relaxed_in": "r²SCAN", "starting_structure": "a measured one from the Crystallography Open Database"}, "ground_state": {"method": "r²SCAN", "program": "dft", "energy_above_hull_meV_per_atom": 0, "magnetic_order": "none"}, "notes_on_the_results": {"notes": ["The longitudinal e is largest in size along (x, y, z) = (0.00, 0.68, 0.74), at +5.22 C/m². Of that, −0.06 comes from the electrons with the atoms held, and +5.28 from the atoms' shifts.", "A plate's most nearly longitudinal thickness vibration has a coupling k² of up to 16.1%, with the plate's normal along (x, y, z) = (0.00, 0.68, 0.73). Along it, the static permittivity with the cell held is 70.5, and the stiffness against stretching is 227 GPa. A shear thickness vibration's k² is up to 25.7%, with the normal along b.", "In a film that its substrate holds in the plane, the transverse coefficient e₃₁,f, which is the charge on its faces for a stretch in the plane, is up to 2.22 C/m² in size, with the film's normal along (x, y, z) = (0.00, 0.83, 0.55). The harvesting figure e₃₁,f²/ε is up to 6.6 GPa, with the normal along (x, y, z) = (0.00, 0.83, 0.55), where the film's relative permittivity is 84.5.", "In size, the largest longitudinal d is 24.7 pC/N, along (x, y, z) = (0.00, 0.70, 0.71). The largest voltage coefficient g of a plate with electrodes on its faces, which is d over the free crystal's permittivity, both along its normal, is 32.3 mV m/N, along (x, y, z) = (0.00, 0.69, 0.72). The largest shear coefficient of any cut is 48.1 pC/N in size, with the field along b, and the shear in a plane that contains the field. The hydrostatic coefficient, which is the polarisation that an equal pressure on all sides gives, is 27.1 pC/N in size. For a field along the polar axis, in whichever sense gives the larger result, the least of the three principal strain coefficients is 4.1 pC/N, so the crystal swells in every direction.", "The remaining notes are on the crystal's structure and ground state.", "Without spin–orbit coupling, a wide gap in r²SCAN of an oxide of Bi is typically within about 10% of the measured edge of absorption."]}, "run_times": {"this_property": ["r²SCAN DFPT Γ-point phonons, permittivity and Born charges with their ground state (28 atoms, 48 k-points, 96-point k-mesh for the field's response in a reduced basis): 34 min on 16 vCPUs (AMD EPYC).", "r²SCAN single point with Berry-phase polarisation, 7 runs (28 atoms, 5×5×5 k-mesh): 40 to 89 s each on 16 vCPUs, summing to 7.2 min.", "Together these used 11 vCPU-hours."]}}